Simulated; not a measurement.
{"formula": "IrPt3", "space_group": "R-3m", "property": "plasma frequency and Fermi velocity", "method": {"name": "r²SCAN", "program": "The DFT code and BoltzTraP2 26.3.1", "known_error": "In our tests on 28 metals, its plasma frequencies missed the measured ones by 13% in the median and were mostly too high, most of all in the magnets Fe and FeSn, at 1.7 and 2.6 times the measured."}, "notes": ["BoltzTraP2 interpolated the bands from 1064 irreducible k-points. The sums over the Fermi surface are at 300 K, without spin–orbit coupling. The plasma frequency is Drude's, unscreened. All electrons are taken to have one mean free path λ, which isn't calculated. Correlations that make electrons heavier are left out."], "caution": "The crystal's structure or ground state is in some doubt; see the notes after the results.", "values": {"plasma_frequency_eV": 7.35, "rms_fermi_velocity_1e5_m_per_s": 4.49, "resistivity_times_mean_free_path_1e-16_ohm_m2": 4.66, "lowest_plasma_frequency_eV": 6.7, "highest_plasma_frequency_eV": 7.65, "resistivity_times_mean_free_path_along_best_axis_1e-16_ohm_m2": 4.43, "resistivity_times_mean_free_path_along_worst_axis_1e-16_ohm_m2": 5.21}, "structure": {"cell": {"a": 2.777, "c": 26.973}, "sites": [["Ir", "3a", 0, 0, 0], ["Pt", "3b", 0, 0, 0.5], ["Pt", "6c", 0, 0, 0.2519]], "relaxed_in": "r²SCAN", "starting_structure": "a calculated one from the Alexandria database"}, "ground_state": {"method": "r²SCAN", "program": "dft", "energy_above_hull_meV_per_atom": 40, "magnetic_order": "none"}, "notes_on_the_results": {"notes": ["The plasma frequency is 7.65 eV in the ab plane and 6.70 along c, with a root mean square of 7.35. On their own k-mesh, these sums have 1.54 states per eV and atom at the Fermi level.", "The resistivity times λ is 4.43 × 10⁻¹⁶ Ω m² in the ab plane and 5.21 along c, with a harmonic mean of 4.66.", "The remaining notes are on the crystal's structure and ground state.", "Another structure of this formula, one from Alexandria in space group P4/nmm, lies 29 meV per atom below the crystal."]}, "run_times": {"this_property": ["r²SCAN single point with band energies, 4 runs (4 atoms, 784 k-points): from 11 s (bands at 338 k-points) to 15 s (bands at 320 k-points) on 4 vCPUs (AMD EPYC), summing to 53 s.", "r²SCAN single point with band energies (4 atoms, 784 k-points, bands at 1,064 k-points): 9 s on 16 vCPUs (AMD EPYC).", "BoltzTraP2, band interpolation and Boltzmann transport, 3 runs (4 atoms, 11 bands): from 17 s (140 irreducible k-points) to 26 s (1,064 irreducible k-points) on 4 vCPUs (Intel Xeon), summing to 66 s.", "Together these used 10 vCPU-minutes."]}}